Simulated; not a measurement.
{"formula": "Ca5V3O12F", "space_group": "P-1", "property": "orbital make-up of the electronic states", "method": {"name": "r²SCAN, with Löwdin's projections of the states", "program": "our DFT code", "known_error": "In our tests on 61 crystals, our DFT code and VASP agreed within 0.05 eV on a centre and 1 point on a share nine times in ten, but another choice of orbitals often changes a share by 10 to 60% of itself, and typically moves a centre by 0.1 eV, or by 0.3 for an early metal's d and 0.7 for a metal's p."}, "notes": ["Our DFT code projects the states on free atoms' orbitals, made orthogonal by Löwdin's method, and our own script averages over energy, so counts and shares are approximate.", "A shell's centre is the mean energy of the middle 80% of its filled states, over all its element's atoms, and its marks are the means around their 10% and 90% points. Its count includes its share of the bonds, so a formally empty shell has one too.", "What a shell has below the lowest energy that is counted, as in the 2s bands of N, O and F, is left out, so its count can be short.", "Energies are from the valence-band top, and states are counted down to −12 eV. A shell may have gaps between its marks, so its centre is a mean and needn't be a level. Weight in a distant band can pull a mark far out, and the centre too.", "The shares of the highest filled and the lowest empty state are means over any states that are degenerate with them. Those within 0.3 eV can differ, since a flatter band nearby can outweigh that state.", "The rest of the states lies in shells that aren't named, such as most elements' outer s, or in no orbital, as between the atoms. Most metals' empty p shells aren't projected on, so their neighbours' counts and shares take in part of that weight.", "The empty d shell of Ca is projected on for the shares, and not for the counts.", "The d shell of Ca is wide enough to take in part of the neighbours' states, so its weight in the filled states can be too high.", "The remaining notes are on the crystal's structure and ground state.", "In our tests on thirteen oxides of pentavalent V, the gap in r²SCAN was from 13% narrower than the measured one to 30% wider, and more often wider."], "values": {"filled_shells": {"V 3d": {"electrons_per_atom": 3.0, "centre_eV": -2.78, "lower_mark_eV": -3.4, "upper_mark_eV": -1.8}, "O 2p": {"electrons_per_atom": 5.0, "centre_eV": -1.68, "lower_mark_eV": -3.2, "upper_mark_eV": -0.3}, "F 2p": {"electrons_per_atom": 5.8, "centre_eV": -2.39, "lower_mark_eV": -3.0, "upper_mark_eV": -1.7}}, "shares_within_0.3_eV_of_the_valence_band_top_percent": {"O 2p": 96, "Ca 3d": 2, "V 3d": 1, "F 2p": 1, "the rest": 1}, "shares_within_0.3_eV_of_the_conduction_band_bottom_percent": {"V 3d": 69, "O 2p": 24, "Ca 3d": 4, "the rest": 3}, "shares_of_the_highest_filled_state_percent": {"O 2p": 97, "Ca 3d": 1, "V 3d": 1, "F 2p": 1, "the rest": 1}, "shares_of_the_lowest_empty_state_percent": {"V 3d": 69, "O 2p": 21, "Ca 3d": 7, "the rest": 3}}, "structure": {"cell": {"a": 6.992, "b": 9.619, "c": 9.676, "alpha": 119.82, "beta": 91.01, "gamma": 90.43}, "sites": [["Ca", "2i", 0.0029, 0.1609, 0.3061], ["Ca", "2i", 0.2393, 0.7348, 0.0028], ["Ca", "2i", 0.2502, 0.2591, 0.7564], ["Ca", "2i", 0.2613, 0.4971, 0.2436], ["Ca", "2i", 0.4981, 0.1613, 0.3474], ["V", "2i", 0.2386, 0.524, 0.6322], ["V", "2i", 0.2417, 0.8692, 0.3961], ["V", "2i", 0.2705, 0.1018, 0.9727], ["O", "2i", 0.0413, 0.6038, 0.7451], ["O", "2i", 0.0631, 0.1502, 0.9153], ["O", "2i", 0.0732, 0.7233, 0.2985], ["O", "2i", 0.2131, 0.9703, 0.5997], ["O", "2i", 0.2219, 0.3216, 0.5118], ["O", "2i", 0.2453, 0.9879, 0.3118], ["O", "2i", 0.2792, 0.1924, 0.176], ["O", "2i", 0.2749, 0.8955, 0.8746], ["O", "2i", 0.2748, 0.6247, 0.529], ["O", "2i", 0.4157, 0.5618, 0.7686], ["O", "2i", 0.4474, 0.1696, 0.9018], ["O", "2i", 0.452, 0.7714, 0.3664], ["F", "2i", 0.2462, 0.4919, 1.0016]], "relaxed_in": "r²SCAN", "starting_structure": "a measured one from the Crystallography Open Database"}, "ground_state": {"method": "r²SCAN", "program": "our DFT code", "energy_above_hull_meV_per_atom": 0, "magnetic_order": "none"}, "run_times": {"this_property": ["Our DFT code, r²SCAN single point with density of states, 2 runs (42 atoms, 36 k-points, 392-point k-mesh for the density of states): 3.0 to 3.4 min each on 16 vCPUs (AMD EPYC).", "Of these, the runs added for the analysis of the shells (methods run: r²SCAN) used 55 vCPU-minutes.", "Of these, the runs added for the analysis of the band edges (methods run: r²SCAN) used 47 vCPU-minutes.", "A calculation may also rest on runs that weren't added for it."]}}